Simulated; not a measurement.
{"formula": "La5Au4Zn", "space_group": "P4/mmm", "property": "Bader charges", "method": {"name": "r²SCAN, with Bader's analysis of the density", "program": "our DFT code", "known_error": "In our tests on over 100 crystals, our DFT code's and VASP's mean charges of an element differed by 0.01 e in the median, and by about 0.3 e at most, in perchlorates, where our DFT code's match a calculation with all the electrons."}, "notes": ["Sites are numbered by element in the order of the structure's list, and are given only where an element's atoms differ by 0.05 e or more.", "A Bader charge is not an oxidation state: in a salt it's usually smaller, and in an alloy it also counts how the atoms share the space.", "Our own script averages the atoms' charges, and gives any maximum of the density on a bond between two like atoms of a non-metal or metalloid to those atoms.", "Electrons between the atoms, as in an electride, count as an atom's unless the density has a maximum there.", "The values leave out spin–orbit coupling."], "structure": {"cell": {"a": 3.777, "c": 18.749}, "sites": [["La", "1a", 0, 0, 0], ["La", "2g", 0, 0, 0.2006], ["La", "2g", 0, 0, 0.4015], ["Au", "2h", 0.5, 0.5, 0.0998], ["Au", "2h", 0.5, 0.5, 0.3026], ["Zn", "1d", 0.5, 0.5, 0.5]], "relaxed_in": "r²SCAN", "starting_structure": "a calculated one from the Alexandria database"}, "values": {"mean_charges_e": {"La": 1.42, "Au": -1.5, "Zn": -1.11}, "charges_of_unlike_sites_e": {"La1": 1.5, "La2": 1.5, "La3": 1.31}, "mean_basin_volumes_Å3": {"La": 23.3, "Au": 31.1, "Zn": 26.7}}, "ground_state": {"method": "r²SCAN", "program": "our DFT code", "energy_above_hull_meV_per_atom": 49, "magnetic_order": "none"}, "run_times": {"this_property": ["Our DFT code, r²SCAN single point with Bader charges (10 atoms, 507 k-points): 51 s on 4 vCPUs (AMD EPYC)."]}}